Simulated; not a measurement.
{"formula": "TbGa6", "space_group": "P4/nbm", "property": "relaxed structure and formation energy", "method": {"name": "r²SCAN", "program": "our DFT code", "known_error": "On compounds of trivalent lanthanides with 4f in the core in our tests, it missed measured volumes by 1.5% and five formation enthalpies by 0.1 eV per atom on average. Its competing phases and elements may have used one too. Put on one zero, their energies agreed within 0.13 meV per atom in nine of ten, but about one magnetic run in fifty ended in another state."}, "notes": ["A learned potential took the relaxation's first steps, and DFT finished it. No distortion of lower symmetry was looked for, except any that an order of spins or orbitals brings, so the crystal may be unstable against one.", "The hull is built from a list of measured and predicted phases of these elements, in the same method. Most of those were relaxed by a learned potential and then loosely by DFT, which in a few left the potential's cell as it was.", "The states at the Fermi level are averaged over about 0.1 eV.", "A label such as Ga1 counts that element's sites, in the structure's order.", "Our list of phases has no other structure of this formula, so none was compared.", "Tb is calculated as trivalent, with its 4f electrons held in the core, so their moment and levels are left out. Its PAW file is pslibrary's, regenerated with an added f projector that was set by agreement with VASP.", "Holding 4f in the core leaves false steps in formation energy from one lanthanide to the next. The energy above the hull mostly cancels these steps. A frozen 4f shell overstates the lanthanides' contraction. In our r²SCAN tests against measured cells, insulators' volumes were typically 2% too large with Pr or Nd and 1 to 2% too small with Dy to Tm, against 0.5% too large with Y, La or Lu."], "values": {"formation_energy_eV_per_atom": -0.358, "energy_above_hull_meV_per_atom": 0, "band_gap_eV": 0.0, "states_at_fermi_level_per_eV_per_atom": 0.13, "unenhanced_sommerfeld_coefficient_mJ_per_K2_per_mol_of_atoms": 0.31, "density_g_per_cm3": 7.26, "volume_Å3_per_atom": 18.87, "magnetic_order_without_4f_moments": "none", "dimensions_of_bonding": 3, "is_polar": false, "nearest_neighbours_Å": {"Ga–Ga": 2.42, "Tb–Ga": 3.06}, "neighbours": {"Tb": "12 Ga (4 at 3.06 and 8 at 3.20 Å)", "Ga1": "5 Ga (1 at 2.42 and 4 at 2.58 Å) and 4 Tb at 3.20 Å", "Ga2": "10 Ga (3 at 2.49 to 2.58 and 7 at 3.05 to 3.19 Å) and 1 Tb at 3.06 Å"}, "lowest_mixture_of_other_formulas": [{"formula": "TbGa3", "space_group": "P6_3/mmc", "share_of_atoms": 0.571, "formation_energy_eV_per_atom": -0.602, "structure_is_from": "the Materials Project"}, {"formula": "Ga", "share_of_atoms": 0.429}], "energy_above_that_mixture_meV_per_atom": -14}, "structure": {"origin_choice": 2, "cell": {"a": 5.93, "c": 7.512}, "sites": [["Tb", "2c", 0.75, 0.25, 0], ["Ga", "4g", 0.25, 0.25, 0.1611], ["Ga", "8m", 0.0614, 0.9386, 0.349]], "relaxed_in": "r²SCAN", "before_relaxation": {"source": "a calculated one from the Materials Project", "space_group": "P4/nbm", "origin_choice": 2, "cell": {"a": 5.917, "c": 7.523}, "sites": [["Tb", "2c", 0.75, 0.25, 0], ["Ga", "4g", 0.25, 0.25, 0.1609], ["Ga", "8m", 0.0642, 0.9358, 0.3497]]}}, "notes_on_the_results": {"notes": ["The formation energy is relative to hcp Tb (taken without spin, though weak 5d moments would lower it by about 20 meV per atom) and α-Ga.", "The relaxed crystal is itself among the listed phases, one from the Materials Project, and the Materials Project or the COD lists a sample in its space group.", "No moments survive from a start with parallel spins.", "Its electrons could fill whole bands, but these overlap the next by at least 1.26 eV."]}, "run_times": {"relaxation_and_ground_state": ["The learned potential PET-OMat, first guess at the structure, which DFT may not use (14 atoms): 14 s on 4 vCPUs (AMD EPYC).", "Our DFT code, r²SCAN single point, 4 runs (14 atoms): from 11 s (150 k-points, light settings) to 21 s (360 k-points) on 4 vCPUs (AMD EPYC), summing to 68 s.", "Our DFT code, r²SCAN relaxation (14 atoms, 150 k-points, 8 steps): 16 s on 16 vCPUs (AMD EPYC).", "Our DFT code, r²SCAN single point with band energies (14 atoms, 192 k-points, bands at 90 k-points): 17 s on 16 vCPUs (AMD EPYC).", "Together these used 14 vCPU-minutes."]}}